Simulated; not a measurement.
{"property": "core-level binding energies and their shifts (XPS)", "surface": "bare Ru(0001)", "species": "N (nitrogen atom), adsorbed whole. It is bonded to 3 Ru of the surface, in a hollow with an atom of the next layer beneath it.", "structure_from": "r²SCAN+rVV10 in our DFT code relaxed it, after a search with a learned potential. It's the lowest structure found in which the adsorbate stays whole, and its reactions, which may lead lower, weren't searched for. In that functional it lies at -6.12 eV from the clean slab and the free adsorbate.", "series": ["Core levels after adsorption of single atoms on bare Ru(0001), changing the element", "Core levels after adsorption of NHx on bare Ru(0001), changing the number of H", "Core levels after adsorption of N on the close-packed faces of bare metals, changing the metal", "Core levels after adsorption of N on the metals, nitrides and oxides that meet in selective deposition, changing the surface", "Core levels after adsorption of N on Ru(0001), changing how the surface is ended"], "slab": "The slab was cut from the bulk crystal, with 4 atomic layers. The lowest 2 are held at the bulk's places. Here its cell has 64 Ru and N in all, on 1.01 nm², which makes 0.99 of the added species per nm².", "definition": "A binding energy is the energy that takes one electron out of that atom's core shell, with the other electrons relaxed and the nuclei held, as in the main line of an X-ray photoelectron spectrum (XPS). It counts from the Fermi level. For a shift from a gas, the clean face's work function is added. A shift is this line less the other, so that a positive one is a higher binding energy. Its initial-state part is the change in the depth of the shell's Kohn–Sham level without a hole, and its final-state part is the rest, which is negative where the hole is better screened. Satellites, multiplets and vibrations are left out.", "method": "Plane-wave PAW DFT in VASP 6.6.1, in r²SCAN, RPBE and PBEsol, all on that one structure, with a cutoff of 450 eV, real-space projectors, Gaussian smearing of 0.15 eV, a shifted 3×3 mesh, and the Coulomb kernel cut off across the vacuum. The PAW files are Ru and N_GW. Each energy is the difference of two self-consistent total energies, with and without the hole (ΔSCF). The hole is spherical and has no spin, and the rest of the core is frozen. The runs have no spin. The electron goes to the Fermi level. Our own classical correction, for a charge and its mirror image with the calculated dipole, takes out the repulsion of the hole's periodic images. Charges are Bader's, from critic2, and count the hole's own. They're only a rough guide to a shift, since a hole makes its atom's basin swell, and the border between two atoms of one element moves easily. So a species' gain of Bader electrons overstates what the hole draws from the slab, most of all where its atom is bonded to the surface. A bond here is a distance within about 0.4 Å of the sum of two covalent radii.", "scale": "The calculation gives only differences, so each functional is made to match one measured line of each element, which no shift depends on: N 1s at 405.52 eV in NH3 gas (as given by Jana and Herbert, 2023); Ru 3d5/2 at 280 eV from the Fermi level in ruthenium (as given by the X-Ray Data Booklet).", "known_errors": "Our lab check was on faces of metals, clean and with atoms or small molecules. r²SCAN missed 19 measured shifts of the substrate's own top atoms by 0.07 eV on average, or 20% of their mean size (RPBE by 0.06 eV and PBEsol by 0.06 eV), and by 0.1 at most, and had the right sign in 15 of the 15 of 0.2 eV or more. It missed 34 binding energies by 0.20 eV on average, or 0.05% (RPBE by 0.26 eV and PBEsol by 0.27 eV), and by 0.7 at most. In a change of those from one species or surface to another it missed by 0.29 eV, or 23% of the changes' mean size. That met our own marks. On the molecules by which we chose the PAW files, r²SCAN's shifts differed on average from those of all-electron PySCF, whose whole core relaxes, by 0.04 eV for N (1%; 8 molecules; 0.02 eV in the final-state part alone) and 0.34 eV for Ru (5%; 3 molecules; 0.07 eV in the final-state part alone). In tests on Al, Cu or Ru, a line moved by 0.02 eV on average and 0.07 at most with the holes twice as far apart, at the same coverage (6 holes, in PBEsol); by 0.01 eV on average and 0.02 at most with a finer k-mesh (6 holes, in PBEsol); by 0.04 eV on average and 0.14 at most with a cutoff of 600 eV and exact projectors (6 holes, in r²SCAN). At the top of a tall species the holes' distance moved one by 0.11 eV. No thicker slab of a metal was tested. No shift of a surface species from a free molecule was checked against measurements, and such a one also has the error of the face's vacuum level. The lines are for this coverage, and include the field of the species in the other cells. In three PBEsol tests outside metals, a quarter of the coverage moved a line by 0.14 to 0.37 eV, or 14 to 27% of the species' change to the vacuum level. A line also depends on its structure: bonds 0.02 Å shorter moved one molecule's Hf 4f by 0.22 eV.", "substrate": {"about": "Its own lines are of a hole in a supercell of 96 atoms of the bulk crystal, at the slab's calculated lattice. The scales' crystals have lattices of their own, so even a pure metal's line can differ a little from the one that sets its scale.", "binding_energy_eV": {"Ru 3d5/2": {"r²SCAN": 279.99, "RPBE": 280.0, "PBEsol": 279.99}}, "clean_face's_work_function_eV": {"r²SCAN": 5.05, "RPBE": 4.87, "PBEsol": 5.17}, "work_function_with_the_species_in_r²SCAN_eV": 5.11}, "lines": [{"line": "N 1s", "atom": "N1", "which_is": "N, bonded to 3 Ru of the surface", "atoms_like_it_with_itself": 1, "bond_lengths_ang": {"surface Ru": [1.91, 1.91, 1.91]}, "height_over_the_clean_face's_outermost_heavy_atom_ang": 1.0, "binding_energy_eV": {"r²SCAN": 396.99, "RPBE": 397.09, "PBEsol": 397.3}, "shifts": [{"from": "free NH3's N bonded to 3 H", "eV": {"r²SCAN": -3.48, "RPBE": -3.56, "PBEsol": -3.05}, "initial-state_part_in_r²SCAN_eV": 2.37, "final-state_part_in_r²SCAN_eV": -5.85}], "in_r²SCAN": {"bader_charge_without_and_with_the_hole_e": [-0.84, -0.89], "species'_gain_of_bader_electrons_with_the_hole": 1.05, "correction_for_the_hole's_images_already_included_eV": 0.0}}, {"line": "Ru 3d5/2", "atom": "Ru2", "which_is": "surface Ru bonded to 9 Ru, and to N of the species", "atoms_like_it_with_itself": 3, "bond_lengths_ang": {"Ru": "2.59 to 2.85", "species N": [1.91]}, "height_over_the_clean_face's_outermost_heavy_atom_ang": 0.1, "binding_energy_eV": {"r²SCAN": 279.97, "RPBE": 279.96, "PBEsol": 279.96}, "shifts": [{"from": "the substrate's own line", "eV": {"r²SCAN": -0.02, "RPBE": -0.04, "PBEsol": -0.03}, "initial-state_part_in_r²SCAN_eV": 0.01, "final-state_part_in_r²SCAN_eV": -0.03}], "in_r²SCAN": {"bader_charge_without_and_with_the_hole_e": [0.23, -0.09], "correction_for_the_hole's_images_already_included_eV": 0.0}}], "agreement_of_the_functionals": {"shifts_whose_sign_they_agree_on": 1, "shifts_whose_sign_they_disagree_on": 0, "other_shifts_within_0.1_eV_of_zero_in_one_or_more": 1, "their_mean_span": "0.27 eV, or 15% of the shifts' mean size"}, "clean_face's_top_atoms'_binding_energies_in_r²SCAN_eV": ["Ru bonded to 9 Ru, 0.0 Å deep: 279.65", "Ru bonded to 12 Ru, 2.0 Å deep: 280.16"], "structure": {"about": "In Å, with z along the outward normal. The atoms with lines are numbered, and the rest of the species and the slab's nearest atoms follow.", "cell_ang": [[10.788, 0.0, 0.0], [-5.394, 9.343, 0.0], [0.0, 0.0, 18.0]], "atoms": ["N1 0.00 0.00 0.00", "Ru2 1.42 -0.82 -0.97", "Ru -1.43 -0.82 -0.97", "Ru 0.00 1.65 -0.97", "Ru 1.35 -2.33 -3.07", "Ru 2.69 0.00 -3.07", "Ru 2.69 -3.11 -1.04", "Ru 4.04 -0.77 -1.04", "Ru 0.01 0.00 -3.14", "Ru 0.00 -3.18 -1.05", "Ru 2.76 1.59 -1.05", "Ru -2.75 1.59 -1.05"]}, "run_times": ["the ground state of a slab in VASP, in PBEsol and then RPBE and then r²SCAN (65 atoms): 1,182 s on 16 vCPUs (Intel Xeon).", "a core hole of a slab in VASP, in PBEsol and then RPBE and then r²SCAN, 2 runs (65 atoms): 1,175 to 1,467 s each on 16 vCPUs (AMD EPYC)."]}